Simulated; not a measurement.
{"formula": "Ba4HfO6", "space_group": "R-3c", "property": "Seebeck coefficient against doping and temperature", "of": {"carriers": "electrons"}, "method": {"name": "Boltzmann equation at a constant relaxation time, on HSE06's bands with spin–orbit coupling, as our own script fitted them to its levels and r²SCAN's", "program": "The DFT code and BoltzTraP2 26.3.1", "known_error": "In our only tests with gaps over 1 eV in r²SCAN, on three oxides and TiCoSb, whose gaps reach 2.2 eV, it fell short of all 14 measured coefficients, typically by a third."}, "notes": ["BoltzTraP2 interpolated the bands from 52 k-points that symmetry leaves distinct, and misses further points near the edges by about 4 meV.", "Each mass is that of one parabolic band with as many electrons and the same conductivity or Seebeck coefficient.", "The values without an axis are for grains of all orientations side by side.", "While one sign of carrier conducts, the coefficient depends on how the relaxation time changes with energy, and not on its length. The second set of values has scattering in proportion to the density of states, which in doped crystals missed measurements by more, nearly always falling short, and sometimes had the wrong sign.", "The highest power factor is sought among the dopings of 10¹⁷ to 10²¹ per cm³ that give the coefficient the carriers' own sign, and leave the Fermi level within 0.5 eV of the gap.", "Doping only moves the Fermi level in the static crystal's bands, which is crude at 10²¹ per cm³. Phonon drag and polarons are left out, and whether the crystal can be so doped or so heated isn't calculated.", "The remaining notes are on the crystal's structure and ground state.", "The gap in r²SCAN is typically 20 to 30% too narrow, by our tests."], "values": {"net_doping_per_cm3": [1e+18, 1e+19, 1e+20, 1e+21], "seebeck_coefficient_microvolt_per_K": {"300 K": [-648, -450, -256, -90], "600 K": [-726, -528, -331, -141], "900 K": [-767, -568, -370, -176]}, "seebeck_coefficient_with_scattering_by_density_of_states_microvolt_per_K": {"300 K": [-596, -398, -209, -59], "600 K": [-682, -483, -287, -105], "900 K": [-729, -531, -334, -146]}, "seebeck_coefficient_by_axis_microvolt_per_K": {"a": {"300 K": [-650, -452, -258, -92], "600 K": [-728, -530, -332, -141], "900 K": [-765, -567, -369, -173]}, "c": {"300 K": [-644, -446, -252, -86], "600 K": [-724, -526, -328, -141], "900 K": [-769, -570, -373, -181]}}, "conductivity_over_relaxation_time_1e18_per_ohm_m_s": {"300 K": [0.0085, 0.085, 0.84, 8.2], "600 K": [0.0077, 0.077, 0.77, 7.1], "900 K": [0.0067, 0.067, 0.67, 6.2]}, "conductivity_over_relaxation_time_by_axis_1e18_per_ohm_m_s": {"a": {"300 K": [0.0078, 0.078, 0.78, 7.8], "600 K": [0.0073, 0.072, 0.72, 6.7], "900 K": [0.0063, 0.063, 0.63, 5.8]}, "c": {"300 K": [0.0098, 0.098, 0.97, 9.0], "600 K": [0.0087, 0.087, 0.86, 7.8], "900 K": [0.0076, 0.075, 0.75, 6.9]}}, "fermi_level_above_the_conduction_band_bottom_eV": {"300 K": [-0.13, -0.07, 0.0, 0.1], "600 K": [-0.31, -0.2, -0.07, 0.08], "900 K": [-0.52, -0.34, -0.16, 0.04]}, "conductivity_mass_in_electron_masses": {"300 K": [3.3, 3.3, 3.3, 3.4], "600 K": [3.6, 3.6, 3.7, 4.0], "900 K": [4.2, 4.2, 4.2, 4.6]}, "seebeck_mass_in_electron_masses": {"300 K": [3.3, 3.3, 3.3, 3.2], "600 K": [3.0, 3.0, 3.0, 2.8], "900 K": [2.8, 2.8, 2.8, 2.6]}, "highest_power_factor_over_relaxation_time_1e10_W_per_m_K2_s": {"300 K": 7.6, "600 K": 15, "900 K": 19}, "doping_at_that_power_factor_per_cm3": {"300 K": 5e+20, "600 K": 7e+20, "900 K": 1e+21}, "seebeck_coefficient_at_that_power_factor_microvolt_per_K": {"300 K": -138, "600 K": -171, "900 K": -179}, "gap_of_these_bands_eV": 4.5}, "structure": {"cell": {"a": 10.391, "c": 12.909}, "sites": [["Ba", "6a", 0, 0, 0.25], ["Ba", "18e", 0.3612, 0, 0.25], ["Hf", "6b", 0, 0, 0], ["O", "36f", 0.0229, 0.1762, 0.4043]], "relaxed_in": "r²SCAN", "starting_structure": "a calculated one from the Alexandria database"}, "ground_state": {"method": "r²SCAN", "program": "dft", "energy_above_hull_meV_per_atom": 58, "magnetic_order": "none"}, "notes_on_the_results": {"notes": ["The bands are r²SCAN's, corrected by a fit to HSE06's own levels at 36 k-points. Near the edges the fit misses a point that is left out of it by about 3 meV, on average.", "The bands have a gap of 4.50 eV, against a gap of 3.51 eV in r²SCAN with spin–orbit coupling.", "Within 0.3 eV of their bottom, the conduction bands have minima at Γ (one valley) and at Γ (one valley, 0.29 eV higher)."]}, "run_times": {"this_property": ["r²SCAN+SOC single point with band energies, 4 runs (22 atoms, 3×3×3 k-mesh): from 12 s (bands at 3 k-points) to 53 s (bands at 57 k-points) on 16 vCPUs (AMD EPYC), summing to 1.7 min.", "Gaussian-process model of a hybrid's correction to the bands, 3 runs: 1 to 2 s each on 4 vCPUs (AMD EPYC), summing to 4 s.", "HSE06+SOC single point with band energies, 5 runs (22 atoms, 3×3×3 k-mesh, bands at 6 k-points, light settings): 5.0 to 6.2 min each on 16 vCPUs (AMD EPYC), summing to 27 min.", "BoltzTraP2, band interpolation and Boltzmann transport (22 atoms, 24 bands, 52 irreducible k-points): 5 s on 4 vCPUs (AMD EPYC).", "BoltzTraP2, band interpolation and search for valleys (22 atoms, 24 bands, 52 irreducible k-points): 2 s on 4 vCPUs (AMD EPYC).", "Together these used 7.6 vCPU-hours."]}}